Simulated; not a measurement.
{"formula": "CaAu6In2", "space_group": "C2/m", "property": "relaxed structure and formation energy", "method": {"name": "r²SCAN", "program": "dft", "known_error": "On alloys and other crystals with few anions or none in our tests, it missed measured formation enthalpies by 0.05 eV per atom and volumes by 1.5% on average. Its competing phases and elements may have used any of our builds. Put on one zero, their energies agreed within 0.13 meV per atom in nine of ten, but about one magnetic run in fifty ended in another state."}, "notes": ["A learned potential took the relaxation's first steps, and DFT finished it. No distortion of lower symmetry was looked for, except any that an order of spins or orbitals brings, so the crystal may be unstable against one.", "The values with spin–orbit coupling rest on a further run, with no atom moved. All the others leave it out.", "The hull is built from a list of measured and predicted phases of these elements, in the same method. Most of those were relaxed by a learned potential and then loosely by DFT, which in a few left the potential's cell as it was.", "In our tests the cohesive energies of 22 transition metals missed by 0.4 eV per atom on average, and a compound carries its elements' errors in proportion.", "The states at the Fermi level are averaged over about 0.1 eV.", "A label such as Au1 counts that element's sites, in the structure's order.", "The formation energy is relative to fcc Ca, fcc Au and tetragonal In.", "Our list of phases has no other structure of this formula, so none was compared."], "values": {"formation_energy_eV_per_atom": -0.35, "energy_above_hull_meV_per_atom": 74, "cohesive_energy_eV_per_atom": 3.4, "band_gap_eV": 0.0, "states_at_fermi_level_per_eV_per_atom": 0.24, "unenhanced_sommerfeld_coefficient_mJ_per_K2_per_mol_of_atoms": 0.56, "density_g_per_cm3": 13.67, "volume_Å3_per_atom": 19.59, "magnetic_order": "none", "formation_energy_with_spin_orbit_eV_per_atom": -0.347, "band_gap_with_spin_orbit_eV": 0.0, "states_at_fermi_level_with_spin_orbit_per_eV_per_atom": 0.24, "dimensions_of_bonding": 3, "is_polar": false, "nearest_neighbours_Å": {"Au–Au": 2.81, "Au–In": 2.83, "Ca–Au": 3.02}, "neighbours": {"Ca": "10 Au (6 at 3.02, 2 at 3.04 and 2 at 3.06 Å) and 4 In at 3.47 Å", "Au1": "2 In at 2.83 Å, 5 Au at 2.88 to 3.22 Å and 3 Ca (1 at 3.02, 1 at 3.04 and 1 at 3.06 Å)", "Au2": "5 Au (4 at 2.81 to 2.91 and 1 at 3.32 Å), 4 In at 2.90 to 3.10 Å and 1 Ca at 3.02 Å", "In": "10 Au at 2.83 to 3.10 Å and 2 Ca at 3.47 Å"}, "shortest_distances_of_other_pairs_Å": {"In–In": 3.81}, "lowest_mixture_of_other_formulas": [{"formula": "CaAu5In", "space_group": "I-4m2", "share_of_atoms": 0.778, "formation_energy_eV_per_atom": -0.465, "structure_is_by_analogy": true}, {"formula": "AuIn", "space_group": "Cmcm", "share_of_atoms": 0.222, "formation_energy_eV_per_atom": -0.28, "structure_is_from": "our own calculations"}], "energy_above_that_mixture_meV_per_atom": 74}, "structure": {"cell": {"a": 5.354, "b": 14.719, "c": 5.155, "beta": 119.8}, "sites": [["Ca", "2a", 0, 0, 0], ["Au", "4i", 0.3467, 0, 0.6743], ["Au", "8j", 0.1432, 0.3285, 0.8226], ["In", "4h", 0, 0.1577, 0.5]], "relaxed_in": "r²SCAN", "before_relaxation": {"source": "a calculated one from the Alexandria database", "space_group": "C2/m", "cell": {"a": 5.331, "b": 15.015, "c": 5.215, "beta": 119.63}, "sites": [["Ca", "2a", 0, 0, 0], ["Au", "4i", 0.3454, 0, 0.6743], ["Au", "8j", 0.1515, 0.329, 0.8248], ["In", "4h", 0, 0.1587, 0.5]]}}, "notes_on_the_results": {"notes": ["No lower state came from starting with parallel spins."]}, "run_times": {"relaxation_and_ground_state": ["The learned potential PET-MAD, first guess at the structure, which DFT may not use (9 atoms): 16 s on 4 vCPUs (AMD EPYC).", "r²SCAN single point, 2 runs (9 atoms): 15 s (192 k-points, light settings) and 17 s (63 k-points, spin-polarised) on 4 vCPUs (AMD EPYC).", "r²SCAN single point, 3 runs (9 atoms): from 9 s (192 k-points, spin-polarised, light settings) to 16 s (540 k-points) on 16 vCPUs (AMD EPYC), summing to 35 s.", "r²SCAN relaxation (9 atoms, 240 k-points, 8 steps): 19 s on 16 vCPUs (AMD EPYC).", "r²SCAN single point with band energies (9 atoms, 288 k-points, bands at 375 k-points): 23 s on 16 vCPUs (AMD EPYC).", "r²SCAN single point with density of states (9 atoms, 120 k-points, 960-point k-mesh for the density of states): 17 s on 16 vCPUs (AMD EPYC).", "r²SCAN+SOC single point with density of states (9 atoms, 120 k-points, 960-point k-mesh for the density of states): 42 s on 16 vCPUs (AMD EPYC).", "Together these used 39 vCPU-minutes."]}}